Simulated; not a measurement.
{"formula": "C7H4IN", "space_group": "P2_1/c", "property": "refractive index and optical absorption", "method": {"name": "r²SCAN+rVV10 by independent particles, moved to HSE06's gap, without excitons, local fields, phonons or spin–orbit coupling", "program": "dft", "known_error": "In our tests on three crystals of molecules or rare-gas atoms the refractive index was 6 to 9% too high, partly because their relaxed cells are denser than the measured ones."}, "notes": ["Local fields, which are strong in a molecule or a molecular ion, would lower the index most along its bonds, and can halve the birefringence. If p, d or f levels of I form a band edge, spin–orbit coupling mixes them, which can brighten a weak or forbidden transition, though not one that parity forbids, and can shrink the spread between polarisations.", "The onsets rest on HSE06's gap, which is too narrow in such crystals, and leave out excitons, which lower a real edge and so take back much of that error, or reverse it. In our two tests, that gap lay 0.3 and 0.4 eV above the measured edge of absorption.", "Coordinates of k are in the reciprocal axes of the conventional cell.", "The remaining notes are on the crystal's structure and ground state.", "In a crystal of molecules, the gap in r²SCAN+rVV10 was typically 35 to 45% narrower than by G₀W₀ in our tests."], "caution": "Some of these results are doubtful; see the notes after them.", "values": {"refractive_index_at_long_wavelengths": 1.89, "electronic_permittivity": 3.56, "refractive_index_at_589_nm": 1.95, "refractive_index_at_589_nm_by_polarisation": {"along b": 1.81, "at 41° from a": 1.93, "at 24° from c": 2.1}, "birefringence_at_long_wavelengths": 0.261, "birefringence_at_589_nm": 0.296, "abbe_number": 18, "onset_of_direct_absorption_at_1_per_μm_eV": 4.0, "onset_above_band_gap_eV": 0.06, "onset_of_direct_absorption_at_10_per_μm_eV": 4.55, "direct_absorption_at_589_nm_per_μm": 0, "efficiency_of_an_ideal_solar_cell_0.5_μm_thick_by_direct_absorption_percent": 0.0}, "structure": {"cell": {"a": 7.704, "b": 4.121, "c": 22.537, "beta": 107.22}, "sites": [["C", "4e", 0.0033, 0.0662, 0.4216], ["C", "4e", 0.0338, 0.7266, 0.8327], ["C", "4e", 0.0723, 0.1204, 0.6308], ["C", "4e", 0.1883, 0.1447, 0.4378], ["C", "4e", 0.217, 0.6447, 0.8493], ["C", "4e", 0.266, 0.1671, 0.9921], ["C", "4e", 0.2976, 0.0399, 0.4017], ["H", "4e", 0.0265, 0.1259, 0.2081], ["H", "4e", 0.08, 0.655, 0.0508], ["H", "4e", 0.2148, 0.1851, 0.6433], ["H", "4e", 0.4399, 0.1053, 0.4148], ["N", "4e", 0.326, 0.015, 0.0367], ["I", "4e", 0.3751, 0.6852, 0.2942]], "relaxed_in": "r²SCAN+rVV10", "starting_structure": "a measured one from the Crystallography Open Database"}, "ground_state": {"method": "r²SCAN+rVV10", "program": "dft", "energy_above_hull_meV_per_atom": 377, "magnetic_order": "none"}, "notes_on_the_results": {"notes": ["Every transition is moved up by 0.75 eV, which makes the least direct gap 3.98 eV, as in HSE06. The band gap in HSE06 is 3.94 eV, and without phonons nothing is absorbed between the two.", "The transition across r²SCAN+rVV10's least direct gap, at the zone-boundary point k = (0.5, 0, 0), is weak: its Kane energy 2|p|²/m is 0.10 eV, as a mean over polarisations. Several states lie at each end, and the Kane energy is summed over those at one end. The first transition at that point whose mean Kane energy is 1 eV or more lies 0.72 eV higher.", "Some polarisation reaches 1 per μm at 3.98 eV, and at 4.21 eV all of them do, a spread of 0.22 eV. The first polarisation lies perpendicular to the bc plane and the last along b, 90° apart.", "Up to 11 eV, the mean ε₂, smoothed by 0.1 eV, has peaks of 6.5 at 5.3 eV, 2.3 at 7.4 eV, 3.7 at 9.1 eV and 2.4 at 10.5 eV.", "Spin–orbit coupling, which is left out, narrows the least direct gap by 0.06 eV, and may move the onsets by as much."]}, "run_times": {"this_property": ["HSE06 single point with band energies (52 atoms, 15 k-points, bands at 7 k-points): 28 s on 32 vCPUs (Intel Xeon).", "r²SCAN+rVV10 single point with independent-particle optics (52 atoms, 24 k-points, 12-point k-mesh for the optics, 257 bands, k·p interpolation between the k-points): 62 s on 16 vCPUs (Intel Xeon).", "r²SCAN+rVV10 single point with independent-particle optics (52 atoms, 24 k-points, 1 k-point for the optics, 79 empty bands): 29 s on 16 vCPUs (Intel Xeon).", "Together these used 39 vCPU-minutes."]}}